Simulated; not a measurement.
{"formula": "ScOCl", "space_group": "Pmmn", "property": "orbital make-up of the electronic states", "method": {"name": "r²SCAN+rVV10, with Löwdin's projections of the states", "program": "our DFT code", "known_error": "In our tests on 61 crystals, our DFT code and VASP agreed within 0.05 eV on a centre and 1 point on a share nine times in ten, but another choice of orbitals often changes a share by 10 to 60% of itself, and typically moves a centre by 0.1 eV, or by 0.3 for an early metal's d and 0.7 for a metal's p."}, "notes": ["Our DFT code projects the states on free atoms' orbitals, made orthogonal by Löwdin's method, and our own script averages over energy, so counts and shares are approximate.", "A shell's centre is the mean energy of the middle 80% of its filled states, over all its element's atoms, and its marks are the means around their 10% and 90% points. Its count includes its share of the bonds, so a formally empty shell has one too.", "What a shell has below the lowest energy that is counted, as in the 2s bands of N, O and F, is left out, so its count can be short.", "Energies are from the valence-band top, and states are counted down to −12 eV. A shell may have gaps between its marks, so its centre is a mean and needn't be a level. Weight in a distant band can pull a mark far out, and the centre too.", "The shares of the highest filled and the lowest empty state are means over any states that are degenerate with them. Those within 0.3 eV can differ, since a flatter band nearby can outweigh that state.", "The rest of the states lies in shells that aren't named, such as most elements' outer s, or in no orbital, as between the atoms. Most metals' empty p shells aren't projected on, so their neighbours' counts and shares take in part of that weight.", "The d shell of Sc is wide enough to take in part of the neighbours' states, so its weight in the filled states can be too high.", "The remaining notes are on the crystal's structure and ground state.", "The gap in r²SCAN+rVV10 is typically 20 to 30% too narrow, by our tests."], "structure": {"origin_choice": 2, "cell": {"a": 3.46, "b": 3.941, "c": 8.097}, "sites": [["Sc", "2a", 0.25, 0.25, 0.1162], ["O", "2b", 0.25, 0.75, 0.0384], ["Cl", "2b", 0.25, 0.75, 0.6606]], "relaxed_in": "r²SCAN+rVV10", "starting_structure": "a calculated one from the Materials Cloud three-dimensional crystals database, as copied in the data set Massive Atomic Diversity"}, "values": {"filled_shells": {"Sc 3d": {"electrons_per_atom": 1.2, "centre_eV": -2.23, "lower_mark_eV": -3.4, "upper_mark_eV": -0.8}, "O 2p": {"electrons_per_atom": 5.0, "centre_eV": -2.14, "lower_mark_eV": -3.4, "upper_mark_eV": -0.6}, "Cl 3p": {"electrons_per_atom": 5.4, "centre_eV": -1.02, "lower_mark_eV": -2.3, "upper_mark_eV": -0.3}}, "shares_within_0.3_eV_of_the_valence_band_top_percent": {"Cl 3p": 82, "O 2p": 13, "Sc 3d": 3, "the rest": 1}, "shares_within_0.3_eV_of_the_conduction_band_bottom_percent": {"Sc 3d": 89, "O 2p": 6, "Cl 3p": 2, "the rest": 4}, "shares_of_the_highest_filled_state_percent": {"Cl 3p": 67, "O 2p": 31, "Sc 3d": 1, "the rest": 1}, "shares_of_the_lowest_empty_state_percent": {"Sc 3d": 100}}, "ground_state": {"method": "r²SCAN+rVV10", "program": "our DFT code", "energy_above_hull_meV_per_atom": 18, "magnetic_order": "none"}, "notes_on_the_results": {"notes": ["The remaining notes are on the crystal's structure and ground state.", "The crystal lies 18 meV per atom above another structure of this formula, one built by analogy with a form of YOCl, in space group R-3m."]}, "run_times": {"this_property": ["Our DFT code, r²SCAN+rVV10 single point with density of states (6 atoms, 147 k-points, 1,568-point k-mesh for the density of states): 7 s on 16 vCPUs (AMD EPYC)."]}}